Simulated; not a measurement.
{"formula": "V2GaC", "space_group": "R3m", "property": "orbital make-up of the electronic states", "method": {"name": "r²SCAN, with Löwdin's projections of the states", "program": "our DFT code", "known_error": "In our tests on 61 crystals, our DFT code and VASP agreed within 0.05 eV on a centre and 1 point on a share nine times in ten, but another choice of orbitals often changes a share by 10 to 60% of itself, and typically moves a centre by 0.1 eV, or by 0.3 for an early metal's d and 0.7 for a metal's p."}, "notes": ["Our DFT code projects the states on free atoms' orbitals, made orthogonal by Löwdin's method, and our own script averages over energy, so counts and shares are approximate.", "A shell's centre is the mean energy of the middle 80% of its filled states, over all its element's atoms, and its marks are the means around their 10% and 90% points. Its count includes its share of the bonds, so a formally empty shell has one too.", "Energies are from the Fermi level, and states are counted down to −17 eV. A shell may have gaps between its marks, so its centre is a mean and needn't be a level. Weight in a distant band can pull a mark far out, and the centre too.", "Densities of states are of both spins, and are converged to about 5%, except beside narrow peaks and in dips. Those at the Fermi level are averaged over about 0.1 eV, so beside a steep edge they take in its tail.", "The rest of the states lies in shells that aren't named, such as most elements' outer s, or in no orbital, as between the atoms. Most metals' empty p shells aren't projected on, so their neighbours' counts and shares take in part of that weight."], "caution": "The crystal's structure or ground state is in some doubt; see the notes after the results.", "values": {"filled_shells": {"V 3d": {"electrons_per_atom": 3.9, "centre_eV": -2.63, "lower_mark_eV": -6.6, "upper_mark_eV": -0.4}, "Ga 4s": {"electrons_per_atom": 1.1, "centre_eV": -6.58, "lower_mark_eV": -9.8, "upper_mark_eV": -2.8}, "Ga 4p": {"electrons_per_atom": 2.3, "centre_eV": -3.56, "lower_mark_eV": null, "upper_mark_eV": -1.4}, "C 2p": {"electrons_per_atom": 3.3, "centre_eV": -4.7, "lower_mark_eV": -6.2, "upper_mark_eV": -3.3}}, "states_at_the_fermi_level_per_eV_per_atom": 0.56, "mean_states_per_eV_per_atom_in_ranges_from_the_fermi_level": {"−1.5 to 0 eV": 0.46, "−0.3 to 0 eV": 0.52, "0 to 0.3 eV": 0.49, "0 to 1.5 eV": 0.79}, "shares_at_the_fermi_level_percent": {"V 3d": 91, "Ga 4p": 5, "C 2p": 2, "the rest": 2}, "states_at_the_fermi_level_per_eV_per_atom_of_its_element": {"V 3d": 1.02, "Ga 4s": 0.006, "Ga 4p": 0.1, "C 2p": 0.038}}, "structure": {"cell": {"a": 2.898, "c": 19.384}, "sites": [["V", "3a", 0, 0, 0], ["V", "3a", 0, 0, 0.2184], ["Ga", "3a", 0, 0, 0.4417], ["C", "3a", 0, 0, 0.6095]], "relaxed_in": "r²SCAN", "starting_structure": "a calculated one from the Alexandria database"}, "ground_state": {"method": "r²SCAN", "program": "our DFT code", "energy_above_hull_meV_per_atom": 15, "magnetic_order": "none"}, "notes_on_the_results": {"notes": ["Part of Ga 4p lies far down, among the s bands, which pull its lower mark down to −8.3 eV, so that isn't given as a value.", "Within 1.5 eV of the Fermi level the density of states, per eV and atom and averaged over about 0.1 eV, is highest (1.73) at the upper end of that range. Within 1.5 eV of the Fermi level it is lowest (0.33) at −1.10 eV.", "The remaining notes are on the crystal's structure and ground state.", "The crystal lies 15 meV per atom above another structure of this formula, one from the Materials Project in space group P6_3/mmc."]}, "run_times": {"this_property": ["Our DFT code, r²SCAN single point with density of states (4 atoms, 14×14×14 k-mesh, 26×26×26 k-mesh for the density of states): 20 s on 16 vCPUs (AMD EPYC)."]}}